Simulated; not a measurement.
{"formula": "TiNb6In2", "space_group": "C2/m", "property": "orbital make-up of the electronic states", "method": {"name": "r²SCAN, with Löwdin's projections of the states", "program": "our DFT code", "known_error": "In our tests on 61 crystals, our DFT code and VASP agreed within 0.05 eV on a centre and 1 point on a share nine times in ten, but another choice of orbitals often changes a share by 10 to 60% of itself, and typically moves a centre by 0.1 eV, or by 0.3 for an early metal's d and 0.7 for a metal's p."}, "notes": ["Our DFT code projects the states on free atoms' orbitals, made orthogonal by Löwdin's method, and our own script averages over energy, so counts and shares are approximate.", "A shell's centre is the mean energy of the middle 80% of its filled states, over all its element's atoms, and its marks are the means around their 10% and 90% points. Its count includes its share of the bonds, so a formally empty shell has one too.", "Energies are from the Fermi level, and states are counted down to −17 eV. A shell may have gaps between its marks, so its centre is a mean and needn't be a level. Weight in a distant band can pull a mark far out, and the centre too.", "Densities of states are of both spins, and are converged to about 5%, except beside narrow peaks and in dips. Those at the Fermi level are averaged over about 0.1 eV, so beside a steep edge they take in its tail.", "The rest of the states lies in shells that aren't named, such as most elements' outer s, or in no orbital, as between the atoms. Most metals' empty p shells aren't projected on, so their neighbours' counts and shares take in part of that weight.", "These states are calculated without spin–orbit coupling, which would split In 5p.", "The remaining notes are on the crystal's structure and ground state.", "r²SCAN can give a metal moments that are too large, or that the real one lacks, and can choose the wrong order."], "structure": {"cell": {"a": 13.61, "b": 4.803, "c": 5.55, "beta": 111.9}, "sites": [["Ti", "2a", 0, 0, 0], ["Nb", "4i", 0.2309, 0, 0.1332], ["Nb", "4i", 0.3486, 0, 0.7049], ["Nb", "4i", 0.4446, 0, 0.2148], ["In", "4i", 0.119, 0, 0.5632]], "relaxed_in": "r²SCAN", "starting_structure": "a calculated one from the Alexandria database"}, "values": {"filled_shells": {"Ti 3d": {"electrons_per_atom": 2.7, "centre_eV": -1.27, "lower_mark_eV": -3.0, "upper_mark_eV": -0.2}, "Nb 4d": {"electrons_per_atom": 4.3, "centre_eV": -1.68, "lower_mark_eV": -3.6, "upper_mark_eV": -0.4}, "In 5s": {"electrons_per_atom": 1.0, "centre_eV": -6.38, "lower_mark_eV": -7.7, "upper_mark_eV": -2.8}, "In 5p": {"electrons_per_atom": 2.3, "centre_eV": -2.64, "lower_mark_eV": -4.9, "upper_mark_eV": -0.6}}, "states_at_the_fermi_level_per_eV_per_atom": 0.78, "mean_states_per_eV_per_atom_in_ranges_from_the_fermi_level": {"−1.5 to 0 eV": 1.24, "−0.3 to 0 eV": 0.85, "0 to 0.3 eV": 0.74, "0 to 1.5 eV": 0.67}, "shares_at_the_fermi_level_percent": {"Nb 4d": 65, "Ti 3d": 15, "In 5p": 9, "In 5s": 2, "the rest": 10}, "states_at_the_fermi_level_per_eV_per_atom_of_its_element": {"Ti 3d": 1.06, "Nb 4d": 0.75, "In 5s": 0.053, "In 5p": 0.32}}, "ground_state": {"method": "r²SCAN", "program": "our DFT code", "energy_above_hull_meV_per_atom": 67, "magnetic_order": "antiferromagnetic"}, "notes_on_the_results": {"notes": ["Within 1.5 eV of the Fermi level the density of states, per eV and atom and averaged over about 0.1 eV, is highest (1.52) at −1.30 eV. It stays above half of that from −2.98 to +0.03 eV, which reaches beyond those 1.5 eV. Within 1.5 eV of the Fermi level it is lowest (0.57) at +0.80 eV."]}, "run_times": {"this_property": ["Our DFT code, r²SCAN single point with density of states (18 atoms, 168 k-points, 1,008-point k-mesh for the density of states, spin-polarised): 4.3 min on 16 vCPUs (AMD EPYC)."]}}